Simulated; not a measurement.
{"formula": "ScTiCoRu", "space_group": "P4mm", "property": "altermagnetism and spin splitting", "method": {"name": "r²SCAN", "program": "dft", "known_error": "Its classing of a given order agreed with a second analysis for all 137 antiferromagnets in our tests, so it is as sure as the calculated order and structure."}, "notes": ["The remaining notes are on the crystal's structure and ground state.", "r²SCAN puts the magnetic metals Cr, Fe and Co too low in energy beside many of their compounds, so one that has been made can seem unstable, most of all where that element is among its competing phases.", "r²SCAN can give a metal moments that are too large, or that the real one lacks, and can choose the wrong order."], "caution": "The crystal's structure or ground state is in some doubt; see the notes after the results.", "structure": {"cell": {"a": 3.104, "c": 6.184}, "sites": [["Sc", "1a", 0, 0, 0], ["Ti", "1a", 0, 0, 0.4946], ["Co", "1b", 0.5, 0.5, 0.263], ["Ru", "1b", 0.5, 0.5, 0.7264]], "relaxed_in": "r²SCAN", "starting_structure": "a calculated one from the Alexandria database"}, "values": {"is_altermagnet": false, "largest_spin_moment_within_a_sphere_μB": 1.19}, "ground_state": {"method": "r²SCAN", "program": "dft", "energy_above_hull_meV_per_atom": 15, "magnetic_order": "antiferromagnetic", "kind_of_order_is_decided_in_this_method": false}, "notes_on_the_results": {"notes": ["In the calculated order, spins are parallel out to 4.39 Å, and opposed in all of the Co–Co pairs at 6.18 Å and in none at 6.21 Å. The real crystal's pattern can be another.", "It isn't an altermagnet, since a translation takes one spin's atoms to the other's, which makes the two spins' bands the same at every k-point. None of the orders that were searched is one.", "The remaining notes are on the crystal's structure and ground state.", "The magnetic order is undecided, since the lowest states are too close to rank with confidence."]}}